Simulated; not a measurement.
{"formula": "K6FeS4", "space_group": "P6_3mc", "property": "altermagnetism and spin splitting", "method": {"name": "r²SCAN+rVV10", "program": "dft", "known_error": "Its classing of a given order agreed with a second analysis for all 137 antiferromagnets in our tests, and r²SCAN overstated the largest splitting by 40% in the one metal that we set against photoemission (Yang et al., arXiv:2405.12575)."}, "notes": ["These values belong to the calculated collinear order, which may well not be the real one, and another order would have others.", "In the calculated order, spins are opposed in all of the Fe–Fe pairs at 6.78 Å and in none at 7.57 Å. The real crystal's pattern can be another.", "The splittings leave out spin–orbit coupling, and are between each band and the same band of the other spin at its k-point. A mean splitting is over a mesh of 251 k-points that is skewed to keep off the planes where symmetry allows no splitting. Bands are paired in order of energy, which understates a splitting where they cross.", "The remaining notes are on the crystal's structure and ground state.", "Without a U, the gap in r²SCAN+rVV10 of a compound with moments on an open d shell can be several times too narrow.", "r²SCAN+rVV10 can choose the wrong magnetic order, or give one to a crystal that really has none.", "r²SCAN puts the magnetic metals Cr, Fe and Co too low in energy beside many of their compounds, so this crystal's energy above the hull may be too high."], "caution": "Some of these results are doubtful; see the notes after them.", "values": {"is_altermagnet": true, "largest_spin_moment_within_a_sphere_μB": 3.33, "wave_type": "d", "mean_splitting_in_the_top_1_eV_of_filled_states_eV": 0.001, "mean_splitting_in_the_bottom_1_eV_of_empty_states_eV": 0.02, "largest_splitting_in_those_filled_states_eV": 0.003, "is_clearly_below_other_sorts_of_order": false, "best_other_order_less_best_altermagnet_meV_per_magnetic_atom": null}, "structure": {"cell": {"a": 9.743, "c": 7.571}, "sites": [["K", "6c", 0.1468, 0.8532, 0], ["K", "6c", 0.4719, 0.5281, 0.3205], ["Fe", "2b", "1/3", "2/3", 0.7035], ["S", "2b", "1/3", "2/3", 0.022], ["S", "6c", 0.1981, 0.8019, 0.607]], "relaxed_in": "r²SCAN+rVV10", "starting_structure": "a guess, made by putting other elements into another crystal's structure, and relaxing or resizing it with learned potentials"}, "ground_state": {"method": "r²SCAN+rVV10", "program": "dft", "energy_above_hull_meV_per_atom": 26, "magnetic_order": "antiferromagnetic", "kind_of_order_is_decided_in_this_method": false}, "notes_on_the_results": {"notes": ["It is an altermagnet, of d-wave type. No translation or inversion takes one spin's atoms to the other's, but a twofold screw rotation does. So the two spins' bands are split, with a sign that changes across two surfaces through Γ. Of the orders that were searched, the best that isn't an altermagnet came out no higher than it. That compares the best order of each sort on the structure and k-points of the search's rougher runs, and so leaves out what each gains by relaxing. An order that alternates from cell to cell is no altermagnet. For each of the 5 distinct ways to double the cell, the one that is most like this order was also run, with no atom moved from this order's own relaxed structure. The lowest of those, which alternates across the (100) planes, lies within 1 meV per Fe of it, which is too close to rank.", "The remaining notes are on the crystal's structure and ground state.", "A distortion to a lower symmetry strains the crystal by up to 0.3% and shifts atoms by up to 0.05 Å, which is averaged out in the structure that is given."]}, "run_times": {"this_property": ["r²SCAN+rVV10 single point with band energies (22 atoms, 72 k-points, bands at 125 k-points, spin-polarised): 4.3 min on 16 vCPUs (Intel Xeon).", "r²SCAN+rVV10 single point, 6 runs (spin-polarised): from 33 s to 63 s (both of those: 44 atoms, 24 k-points) on 16 vCPUs (Intel Xeon), summing to 4.3 min.", "Together these used 2.3 vCPU-hours."]}}